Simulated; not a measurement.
{"formula": "LaAg8Se6", "space_group": "R-3", "property": "relaxed structure and formation energy", "method": {"name": "r²SCAN", "program": "dft", "known_error": "On compounds other than oxides and halides in our tests, it missed measured formation enthalpies by 0.06 eV per atom and volumes by 1.6% on average. Its competing phases and elements may have used any of our builds. Put on one zero, their energies agreed within 0.13 meV per atom in nine of ten, but about one magnetic run in fifty ended in another state."}, "notes": ["DFT took every step of the relaxation. No distortion of lower symmetry was looked for, except any that an order of spins or orbitals brings, so the crystal may be unstable against one.", "The hull is built from a list of measured and predicted phases of these elements, in the same method. Most of those were relaxed by a learned potential and then loosely by DFT, which in a few left the potential's cell as it was.", "In our tests the cohesive energies of 22 transition metals missed by 0.4 eV per atom on average, and a compound carries its elements' errors in proportion.", "The states at the Fermi level are averaged over about 0.1 eV.", "A label such as Ag1 counts that element's sites, in the structure's order.", "The formation energy is relative to fcc Ag, double hcp La and trigonal Se.", "Our list of phases has no other structure of this formula, so none was compared."], "caution": "Some of these results are doubtful; see the notes after them.", "values": {"formation_energy_eV_per_atom": -0.432, "energy_above_hull_meV_per_atom": 78, "cohesive_energy_eV_per_atom": 3.24, "band_gap_eV": 0.0, "states_at_fermi_level_per_eV_per_atom": 0.47, "unenhanced_sommerfeld_coefficient_mJ_per_K2_per_mol_of_atoms": 1.11, "density_g_per_cm3": 6.75, "volume_Å3_per_atom": 24.21, "magnetic_order": "none", "dimensions_of_bonding": 3, "is_polar": false, "nearest_neighbours_Å": {"Ag–Se": 2.6, "La–Se": 3.03}, "neighbours": {"Ag1": "3 Se at 2.65 Å and 6 Ag (3 at 2.90 and 3 at 3.08 Å)", "Ag2": "4 Se at 2.60 to 3.14 Å, 5 Ag at 2.84 to 3.08 Å and 1 La at 3.61 Å", "La": "6 Se at 3.03 Å and 6 Ag at 3.61 Å [LaSe₆ octahedron, angles 85 to 95°]", "Se": "5 Ag at 2.60 to 3.14 Å and 1 La at 3.03 Å"}, "lowest_mixture_of_other_formulas": [{"formula": "Ag2Se", "space_group": "P2_12_12_1", "share_of_atoms": 0.8, "formation_energy_eV_per_atom": -0.132, "structure_is_from": "the Materials Project"}, {"formula": "LaSe2", "space_group": "P2_1/c", "share_of_atoms": 0.2, "formation_energy_eV_per_atom": -2.02, "structure_is_from": "the Materials Project"}], "energy_above_that_mixture_meV_per_atom": 78, "lower_form_from_a_second_start": {"space_group": "R-3", "cell": {"a": 7.343, "c": 21.692}, "sites": [["Ag", "6c", 0, 0, 0.3359], ["Ag", "18f", 0.0092, 0.3131, 0.1313], ["La", "3a", 0, 0, 0], ["Se", "18f", -0.0176, 0.3212, 0.5918]]}}, "structure": {"cell": {"a": 7.633, "c": 21.591}, "sites": [["Ag", "6c", 0, 0, 0.2332], ["Ag", "18f", 0.013, 0.293, 0.1329], ["La", "3a", 0, 0, 0], ["Se", "18f", 0.0013, 0.3247, 0.5924]], "relaxed_in": "r²SCAN", "before_relaxation": {"source": "a calculated one from the Alexandria database", "space_group": "R-3", "cell": {"a": 7.715, "c": 21.617}, "sites": [["Ag", "6c", 0, 0, 0.2331], ["Ag", "18f", 0.0139, 0.2904, 0.1322], ["La", "3a", 0, 0, 0], ["Se", "18f", 0.0013, 0.3268, 0.5931]]}}, "notes_on_the_results": {"notes": ["Through its 3 Se, Ag1 shares edges with 3 Ag, and corners with 6 Ag (Ag–Se–Ag 69 to 138°) and 3 La. Through its 4 Se, Ag2 shares edges with 4 Ag and 1 La, and corners with 8 Ag (Ag–Se–Ag 69 to 138°) and 2 La. Through its 6 Se, La shares edges with 6 Ag, and corners with 18 Ag.", "Started from a learned potential's guess instead, DFT relaxes the crystal into another form, with space group R-3 and 22.51 Å³ per atom, which is 26 meV per atom lower, and which the energy above the hull doesn't count.", "Neighbours in that form: Ag1 has 6 Se (3 at 2.89 and 3 at 2.90 Å) [AgSe₆ octahedron, angles 86 to 93°]. Ag2 has 4 Se at 2.69 to 2.80 Å and 3 Ag (1 at 2.84 and 2 at 2.93 Å) [AgSe₄ tetrahedron, angles 95 to 118°]. La has 6 Se at 3.03 Å [LaSe₆ octahedron, angles 86 to 94°]. Se has 6 Ag at 2.69 to 2.90 Å and 1 La at 3.03 Å. The shortest Ag–La distance is 3.64 Å.", "The other values and the later notes are of the crystal, and not of that form.", "No lower state came from starting with parallel spins.", "Its Fermi level lies about 0.3 eV below a gap of about 0.8 eV, with 1 hole between them for every 15 atoms."]}, "run_times": {"relaxation_and_ground_state": ["The learned potential PET-MAD, first guess at the structure, which DFT may not use (15 atoms): 15 s on 4 vCPUs (Intel Xeon).", "r²SCAN single point, 4 runs (15 atoms): from 15 s (100 k-points, light settings) to 22 s (3×3×3 k-mesh, spin-polarised) on 4 vCPUs (Intel Xeon), summing to 73 s.", "r²SCAN single point, 6 runs (15 atoms): from 9 s (100 k-points, spin-polarised, light settings) to 19 s (320 k-points) on 16 vCPUs (Intel Xeon), summing to 85 s.", "r²SCAN relaxation, 3 runs (15 atoms): from 10 s (50 k-points, 4 steps) to 24 s (5×5×5 k-mesh, 6 steps) on 16 vCPUs (Intel Xeon), summing to 48 s.", "r²SCAN single point with band energies (15 atoms, 5×5×5 k-mesh, bands at 138 k-points): 36 s on 16 vCPUs (Intel Xeon).", "Together these used 51 vCPU-minutes."]}}